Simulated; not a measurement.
{"formula": "Na2Li2ZrO4", "space_group": "C2/m", "property": "relaxed structure and formation energy", "method": {"name": "r²SCAN", "program": "dft", "known_error": "On oxides and halides in our tests, it missed measured formation enthalpies by 0.07 eV per atom and volumes by 1% on average. Its competing phases and elements may have used any of our builds. Put on one zero, their energies agreed within 0.13 meV per atom in nine of ten, but about one magnetic run in fifty ended in another state."}, "notes": ["A learned potential took the relaxation's first steps, and DFT finished it. No distortion of lower symmetry was looked for, except any that an order of spins or orbitals brings, so the crystal may be unstable against one.", "The hull is built from a list of measured and predicted phases of these elements, in the same method. Most of those were relaxed by a learned potential and then loosely by DFT, which in a few left the potential's cell as it was.", "In our tests the cohesive energies of 22 transition metals missed by 0.4 eV per atom on average, and a compound carries its elements' errors in proportion.", "A label such as O1 counts that element's sites, in the structure's order.", "The formation energy is relative to bcc Na, bcc Li, ω-Zr (lower in r²SCAN than its usual form) and O₂ molecules.", "Our list of phases has no other structure of this formula, so none was compared.", "The gap in r²SCAN is typically 20 to 30% too narrow, by our tests."], "values": {"formation_energy_eV_per_atom": -2.503, "energy_above_hull_meV_per_atom": 30, "cohesive_energy_eV_per_atom": 4.99, "band_gap_eV": 4.05, "gap_is_direct": true, "least_direct_gap_eV": 4.05, "density_g_per_cm3": 3.3, "volume_Å3_per_atom": 12.04, "magnetic_order": "none", "dimensions_of_bonding": 3, "is_polar": false, "nearest_neighbours_Å": {"Li–O": 1.92, "Zr–O": 2.08, "Na–O": 2.34}, "neighbours": {"Na": "5 O (2 at 2.34, 1 at 2.42 and 2 at 2.44 Å) [NaO₅ square pyramid]", "Li": "4 O (1 at 1.92, 2 at 1.97 and 1 at 2.00 Å) [LiO₄, with angles of 95, 106, 110 and 143°]", "Zr": "6 O (2 at 2.08 and 4 at 2.15 Å) [ZrO₆ octahedron, angles 83 to 97°]", "O1": "3 Li (1 at 1.92 and 2 at 1.97 Å), 1 Zr at 2.08 Å and 2 Na at 2.34 Å", "O2": "1 Li at 2.00 Å, 2 Zr at 2.15 Å and 3 Na (1 at 2.42 and 2 at 2.44 Å)"}, "shortest_distances_of_other_pairs_Å": {"Li–Li": 2.34, "Na–Li": 2.82, "Li–Zr": 2.86, "Na–Na": 3.16, "Zr–Zr": 3.22, "Na–Zr": 3.24}, "lowest_mixture_of_other_formulas": [{"formula": "Na2ZrO3", "space_group": "C2/c", "share_of_atoms": 0.667, "formation_energy_eV_per_atom": -2.808, "structure_is_from": "the Materials Project"}, {"formula": "Li2O", "space_group": "Fm-3m", "share_of_atoms": 0.333, "formation_energy_eV_per_atom": -1.982, "structure_is_from": "the Materials Project"}], "energy_above_that_mixture_meV_per_atom": 30}, "structure": {"cell": {"a": 10.953, "b": 3.225, "c": 7.765, "beta": 127.8}, "sites": [["Na", "4i", 0.1743, 0, 0.7812], ["Li", "4i", 0.3428, 0, 0.6162], ["Zr", "2a", 0, 0, 0], ["O", "4i", 0.2158, 0, 0.3043], ["O", "4i", 0.4376, 0, 0.1148]], "relaxed_in": "r²SCAN", "before_relaxation": {"source": "a calculated one from the Alexandria database", "space_group": "C2/m", "cell": {"a": 11.141, "b": 3.261, "c": 7.872, "beta": 127.78}, "sites": [["Na", "4i", 0.1752, 0, 0.7822], ["Li", "4i", 0.3435, 0, 0.6166], ["Zr", "2a", 0, 0, 0], ["O", "4i", 0.2158, 0, 0.3036], ["O", "4i", 0.4382, 0, 0.1156]]}}, "notes_on_the_results": {"notes": ["Through its 5 O, Na shares edges with 4 Na, 1 Li and 3 Zr, and corners with 7 Li and 2 Zr. Through its 4 O, Li shares edges with 1 Na, 2 Li and 2 Zr, and corners with 7 Na, 2 Li (Li–O–Li 110°) and 1 Zr. Through its 6 O, Zr shares edges with 6 Na, 4 Li and 2 Zr, and corners with 4 Na and 2 Li.", "No moments survive from a start with parallel spins.", "The band gap is direct, at Γ."]}, "run_times": {"relaxation_and_ground_state": ["The learned potential PET-MAD, first guess at the structure, which DFT may not use (9 atoms): 15 s on 4 vCPUs (AMD EPYC).", "r²SCAN single point, 2 runs (9 atoms): 11 s (375 k-points) and 19 s (108 k-points, spin-polarised) on 4 vCPUs (Intel Xeon).", "r²SCAN relaxation (9 atoms, 108 k-points, 6 steps): 20 s on 4 vCPUs (Intel Xeon).", "r²SCAN single point with band energies, 2 runs (9 atoms, 108 k-points): 10 s (bands at 5 k-points) and 13 s (bands at 168 k-points) on 4 vCPUs (Intel Xeon).", "Together these used 5.9 vCPU-minutes."]}}